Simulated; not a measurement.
{"formula": "Sr3CrTi2O9", "space_group": "C2/m", "property": "refractive index and optical absorption", "method": {"name": "r²SCAN+U by independent particles, moved to HSE06's gap, without excitons, local fields, phonons or spin–orbit coupling", "program": "dft", "known_error": "We have no test on magnets, and in our tests on 54 other crystals with direct gaps over 1.2 eV, it missed the refractive index measured below the gap by 3% on average."}, "notes": ["HSE06 can hold up moments and open a false gap in a compound that is really a metal, as many with one d electron or a mixed valence are.", "The onsets share the error of HSE06's gap. In our tests on 44 magnetic insulators of 3d metals, HSE06 missed the measured gap, mostly an edge of absorption, by 0.7 eV on average, and was usually too wide.", "The remaining notes are on the crystal's structure and ground state.", "r²SCAN+U can choose the wrong magnetic order, or give one to a crystal that really has none.", "With a U, an order of the d orbitals can distort a crystal far more than it really does."], "caution": "Some of these results are doubtful; see the notes after them.", "values": {"refractive_index_at_long_wavelengths": 2.26, "electronic_permittivity": 5.1, "refractive_index_at_589_nm": 2.38, "refractive_index_at_589_nm_by_polarisation": {"at 34° from a": 2.26, "at 35° from c": 2.43, "along b": 2.46}, "birefringence_at_long_wavelengths": 0.113, "birefringence_at_589_nm": 0.195, "abbe_number": null, "onset_of_direct_absorption_at_1_per_μm_eV": 2.58, "onset_above_band_gap_eV": 0.79, "onset_of_direct_absorption_at_10_per_μm_eV": 3.42, "direct_absorption_at_589_nm_per_μm": 0.013, "efficiency_of_an_ideal_solar_cell_0.5_μm_thick_by_direct_absorption_percent": 7.7}, "structure": {"cell": {"a": 9.539, "b": 5.468, "c": 6.722, "beta": 90.55}, "sites": [["Sr", "2a", 0, 0, 0], ["Sr", "4i", 0.3333, 0, 0.665], ["Cr", "2c", 0, 0, 0.5], ["Ti", "4i", 0.3323, 0, 0.1692], ["O", "2b", 0, 0.5, 0], ["O", "4e", 0.25, 0.25, 0], ["O", "4i", 0.1693, 0, 0.3355], ["O", "8j", 0.0796, 0.2449, 0.6638]], "relaxed_in": "r²SCAN+U (U = 1 eV on Cr and 1.4 eV on Ti)", "starting_structure": "a calculated one from the Alexandria database"}, "ground_state": {"method": "r²SCAN+U", "program": "dft", "energy_above_hull_meV_per_atom": 10, "magnetic_order": "antiferromagnetic"}, "notes_on_the_results": {"notes": ["Every transition is moved up by 1.48 eV, which makes the least direct gap 1.94 eV, as in HSE06. The band gap in HSE06 is 1.79 eV, and without phonons nothing is absorbed between the two.", "The transition across r²SCAN+U's least direct gap is forbidden or nearly so: its Kane energy 2|p|²/m is under 0.01 eV. The first transition at that point whose mean Kane energy is 1 eV or more lies 0.92 eV higher.", "Direct absorption that is under 1 per μm, but can still matter in a thick piece, begins at the least direct gap of 1.94 eV.", "Some polarisation reaches 1 per μm at 2.50 eV, and at 4.33 eV all of them do, a spread of 1.83 eV. The first polarisation lies along b and the last at 35° from a, 90° apart.", "Up to 9 eV, the mean ε₂, smoothed, has peaks of 1.8 at 3.6 eV, 2.7 at 4.5 eV, 9.3 at 6.2 eV and 3.3 at 8.4 eV.", "Light of 589 nm lies above the direct gap, so the index there is the real part of a complex one, which we haven't tested and which can change fast with the wavelength. The mean index rises by 0.1578 from 656 to 486 nm, for an Abbe number of 8.8, which doesn't count, since the crystal absorbs at or near those wavelengths.", "Sunlight (AM1.5G) offers 20.0 mA/cm² above the band gap of 1.79 eV, of which a film 500 nm thick on a mirror, with no reflection at its front, absorbs 5.7 by direct transitions. With only the radiative loss of a perfect absorber with that gap, a film's efficiency would be 7.7%. That is as uncertain as the absorption near the edge.", "The shift exceeds the gap that it corrects, so the strength of the absorption near the edge is uncertain. Where that absorption is strong, the index is uncertain too, even at long wavelengths. In a magnet one shift for all transitions is crude, and those within an ion's own shell, which colour many such crystals, are missing.", "The remaining notes are on the crystal's structure and ground state.", "The crystal's relaxation began in space group P-3m1 with 15 atoms in the primitive cell, and didn't keep that symmetry.", "In our tests on oxides of tetravalent or pentavalent Cr, so narrow a gap in r²SCAN with a U was typically a quarter of HSE06's. So it may be several times too narrow, though the only one that we could set against measurement was too wide."]}, "run_times": {"this_property": ["HSE06 single point with band energies (30 atoms, 24 k-points, bands at 6 k-points, spin-polarised): 3.5 min on 16 vCPUs (AMD EPYC).", "r²SCAN+U single point with independent-particle optics, 2 runs (30 atoms, 128 k-points, spin-polarised): 2.3 min (1 k-point for the optics, 94 empty bands) and 72 min (140 empty bands) on 16 vCPUs (AMD EPYC).", "Together these used 21 vCPU-hours."]}}